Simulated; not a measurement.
{"formula": "BaSrZnP2", "space_group": "Cmc2_1", "property": "spin–orbit splittings at the band edges", "method": {"name": "r²SCAN with spin–orbit coupling", "program": "dft", "known_error": "In our tests on 11 semiconductors with no atom heavier than tellurium, r²SCAN's split-off energies were typically 5% under the measured ones (in Carrier and Wei, arXiv:cond-mat/0403409), while its gaps are usually too narrow, and its spin splittings have had only one test against measurement (Sakano et al., arXiv:1205.3005)."}, "notes": ["The bands, and so the gap, were made self-consistent with spin–orbit coupling, with no atom moved.", "Coordinates of k are in the reciprocal axes of the conventional cell."], "caution": "The crystal's structure or ground state is in some doubt; see the notes after the results.", "values": {"r²SCAN_gap_without_the_coupling_eV": 0.93, "r²SCAN_gap_with_the_coupling_eV": 0.92, "valence_top_at": "Γ", "conduction_bottom_at": "zone-boundary point k = (0, 1, 0)", "valence_spin_splitting_meV": 0, "valence_spin_splitting_coefficient_α_eV_Å": 0.09, "conduction_spin_splitting_meV": 0, "conduction_spin_splitting_coefficient_α_eV_Å": "under 0.05"}, "structure": {"cell": {"a": 4.283, "b": 16.691, "c": 7.419}, "sites": [["Ba", "4a", 0, 0.2057, 0], ["Sr", "4a", 0, 0.0317, 0.3166], ["Zn", "4a", 0, 0.4109, 0.167], ["P", "4a", 0, 0.1582, 0.594], ["P", "4a", 0, 0.4436, 0.5218]], "relaxed_in": "r²SCAN+rVV10", "starting_structure": "a calculated one, made by putting other elements into a structure from the Materials Project or the Crystallography Open Database and relaxing it with the learned potential PET-OMat"}, "ground_state": {"method": "r²SCAN+rVV10", "program": "dft", "energy_above_hull_meV_per_atom": 0, "magnetic_order": "none"}, "notes_on_the_results": {"notes": ["Without the coupling, the valence edge at Γ has three levels within 244 meV. With it, the second pair of levels there lies 147 meV lower than the first, and the third 253 meV lower. The closest fit to one threefold level has a split-off energy of 57 meV. That doesn't count as a value, since unrelated levels can fit an energy so far under their spread by chance.", "Without the coupling, the conduction edge isn't a threefold level that lies clear of the other bands, so it gets no split-off energy.", "Spins at the valence edge: the band's two branches lie within 1 meV of each other. Near Γ they part by 2αk, with a linear coefficient α of 0.09 eV Å along [1 0 0] and next to nothing across it. The spins keep mostly to one axis, along [0 1 0]. Their component along it makes up 96% of their squared length, with each direction of k weighted by its splitting squared. Rashba's pattern makes up 29% of the spins' squared length, with the same weights.", "Spins at the conduction edge: the band's two branches lie within 1 meV of each other. Near the zone-boundary point k = (0, 1, 0) they have no splitting that is linear in k, or one with a coefficient under 0.05 eV Å. The fit gives about 0.019, which is too small to be resolved here.", "The remaining notes are on the crystal's structure and ground state.", "At its size, the gap in r²SCAN+rVV10 is typically 20 to 40% too narrow, by our tests, and can be under half the real one."]}, "run_times": {"this_property": ["r²SCAN single point, 2 runs (10 atoms): 12 s (40 k-points) and 19 s (160 k-points) on 4 vCPUs (AMD EPYC).", "r²SCAN single point with band energies (10 atoms, 120 k-points, bands at 98 k-points): 13 s on 16 vCPUs (AMD EPYC).", "r²SCAN single point with band energies (10 atoms, 120 k-points, bands at 8 k-points): 18 s on 4 vCPUs (AMD EPYC).", "r²SCAN+SOC single point with band energies (10 atoms, 60 k-points, with a search for the band edges over many further k-points): 39 s on 16 vCPUs (AMD EPYC).", "Together these used 17 vCPU-minutes."]}}